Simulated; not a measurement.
{"formula": "Bi2O3", "space_group": "P2_1/c", "property": "the gap's shift by zero-point motion and by warming, and its slope", "method": {"name": "the gap with temperature, starting from the crystal as relaxed in r²SCAN", "program": "VASP 6.6.1; our DFT code; the learned potential PET-OMAD; the learned potential PET-MAD", "settings": {"functional": "r2SCAN"}, "run_in": "r²SCAN", "in_general": "Second-order perturbation theory (Allen, Heine and Cardona, non-adiabatic) shifts the ground state's band edges by PBEsol's or r²SCAN's harmonic phonons, corrected for long polar waves. Thermal expansion comes from a learned potential, which relaxes the crystal itself, and its effect from the ground state's method. Anharmonicity, spin–orbit coupling and excitons are omitted. PBE's zero-point shifts mostly lie within 25% of measured ones (Miglio and others, 2020), and slopes are usually too gentle. A run that names no functional takes r²SCAN where the tool allows that for the crystal, and otherwise PBEsol. In our tests on 15 crystals, r²SCAN's zero-point shifts were 40% over measured ones at the median. PBEsol's shifts are ABINIT's or Quantum ESPRESSO 7.5's, with our own pseudopotentials. r²SCAN's are VASP's, from displaced supercells. Our scripts join the sums and work out α, the expansion, supercells' force constants and, outside ABINIT, the longest waves."}, "caution": "Some of these results are doubtful; see the notes after them.", "structure": {"cell": {"a": 5.87, "b": 8.222, "c": 7.514, "beta": 112.94}, "sites": [["Bi", "4e", 0.0239, 0.1821, 0.3623], ["Bi", "4e", 0.4589, 0.5419, 0.723], ["O", "4e", 0.232, 0.5288, 0.9911], ["O", "4e", 0.2652, 0.5478, 0.3731], ["O", "4e", 0.277, 0.1963, 0.2084]], "relaxed_in": "r²SCAN", "starting_structure": "a measured one from the Crystallography Open Database"}, "values": {"zero-point_shift_of_the_gap_with_r²SCAN's_phonons_in_meV": null, "shift_of_the_gap_at_300_K_from_the_static_crystal's_with_r²SCAN's_phonons_in_meV": null, "change_of_the_gap_with_temperature_near_300_K_with_r²SCAN's_phonons_in_meV/K": null, "change_of_the_gap_with_temperature_near_300_K_at_a_fixed_lattice_with_r²SCAN's_phonons_in_meV/K": null, "zero-point_shift_of_the_gap_at_a_fixed_lattice_with_r²SCAN's_phonons_in_meV": null, "shift_of_the_gap_at_300_K_at_a_fixed_lattice_with_r²SCAN's_phonons_in_meV": null, "band_gap_at_300_K_with_r²SCAN's_phonons_in_eV": null, "Fröhlich_coupling_α_of_the_more_strongly_coupled_carrier_with_r²SCAN's_phonons": null}, "notes_on_the_results": {"notes": ["The gap with temperature, by the non-adiabatic theory of Allen, Heine and Cardona in VASP, with r²SCAN's electrons and harmonic phonons in the ground state's own cell: not settled. In r²SCAN a phonon branch is imaginary or nearly so between the wave vectors that were calculated. Either the crystal is close to a distortion or the interpolation fails, and harmonic averages can't be trusted. What was calculated follows, but may be far off, and counts as no value. Relaxed again in this calculation, the atoms move by up to 0.02 Å. Between the ground state's band edges this calculation has a gap of 2.71 eV.", "At a fixed lattice, zero-point motion moves the valence edge (at a point near k = (0.14, 0, −0.52)) by +165 meV and the conduction edge (at Γ) by −156, and so the gap by −321. At 300 K these are +215, −221 and −435 meV.", "For comparison, the long-range field of polar phonons alone would bind a hole by 133 meV (α = 2.6, with ⟨√m⟩² = 1.3 electron masses), and an electron by 121 meV (α = 2.4, with ⟨√m⟩² = 1.1 electron masses). That is Fröhlich's αħω, with ε∞ = 5.9, ε₀ = 31.6 and a mean polar phonon of 52 meV. The Born charges and ε∞ are by perturbation theory in our DFT code, with r²SCAN.", "The phonons' mean energy is 31 meV. The atoms' root mean square displacements along one axis at 0 and 300 K are, in pm: O 6.3 and 11.4; Bi 3.3 and 9.9.", "The crystal distorts, or has imaginary modes at rest or under a slight strain, in the learned potential PET-OMAD, which relaxes the structure in place of DFT. The thermal expansion is left out, since in the learned potential PET-MAD, which relaxes the structure in place of DFT, the crystal's phonons, averaged over its pulls and pushes, have an imaginary mode of 30i cm⁻¹. It may be unstable, or turn so under a slight strain, but a potential can also invent such a mode.", "Without the expansion there are no totals. At a fixed lattice, the gap changes by −0.678 meV/K near 300 K. None of these shifts is settled.", "The phonons were calculated in one supercell, of 80 atoms and with one wave vector for its electrons, and interpolated to a mesh of 12×10×10, with a correction for longer polar waves. Halving that mesh moves the shifts at 0 and 300 K by 13 and 7 meV, and the slope by 0.03 meV/K. Another valley lies close to the conduction edge, and may shift differently. The sum's broadening, of 20 meV, makes the polar phonons' part of the slope a tenth or two too steep. Some phonons come out imaginary or next to zero from the interpolation, and the imaginary ones are left out. Spin–orbit coupling is left out, which with Bi can change an edge and its shift.", "A second run, in a wider supercell, could outlast the 20 hours that a run is given here."]}, "run_times": {"this_calculation": ["Our DFT code, r²SCAN single point (20 atoms, 48 k-points): 13 s on 4 vCPUs (Intel Xeon).", "Our DFT code, r²SCAN DFPT permittivity and Born charges with their ground state (20 atoms, 48 k-points, 288-point k-mesh for the field's response in a reduced basis): 5.1 min on 16 vCPUs (AMD EPYC).", "The learned potential PET-OMAD, relaxation, and quasi-harmonic phonons in supercells (20-atom unit cell): 2.2 min on 16 vCPUs (Intel Xeon).", "The learned potential PET-MAD, relaxation, and quasi-harmonic phonons in supercells (20-atom unit cell): 2.5 min on 16 vCPUs (Intel Xeon).", "Our DFT code, r²SCAN single point with band energies, 3 runs (20 atoms, 36 k-points): from 16 s (bands at 1 k-point) to 22 s (bands at 10 k-points) on 4 vCPUs (Intel Xeon), summing to 60 s."]}}